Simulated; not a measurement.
{"formula": "LaHBr2", "space_group": "P6_3/mmc", "property": "phonon spectrum", "method": {"name": "harmonic phonons by finite displacements in r²SCAN+rVV10", "program": "The DFT code for the forces and phonopy 4.13 for the interpolation, with our own scripts for the force constants and sums", "known_error": "In our tests of r²SCAN on insulators without moments, the highest optical frequency at Γ, without any longitudinal shift, was typically 1.3% from the measured one (91 crystals) and the entropy at 298 K 1.2% (62), with nine in ten within about 6 and 4%, but one soft polar mode was 30% too low."}, "notes": ["The force constants are from frozen waves at 8 distinct wavevectors, on a superlattice that is at least 16 Å across.", "The LO–TO splitting is from Born charges and ε∞ found by perturbation theory with r²SCAN.", "The optical frequencies at Γ are without the shift of the longitudinal modes.", "The sums over the modes are given whether or not the crystal survives to each temperature, and leave out anharmonicity and thermal expansion.", "An instability between the calculated wavevectors could be missed, as could a weak one to a uniform strain.", "The Debye temperature is that of a Debye spectrum with the same mean frequency, and can lie far from the usual one, which rests on the sound waves.", "The dispersion's lines are in the reciprocal axes of the conventional cell, and run from Γ up to the wave that doubles the primitive cell. A point with * is interpolated, which is least sure for the lowest branches, and can make a real mode imaginary. At ζ = 0 the longitudinal modes have their shift for that direction.", "The remaining notes are on the crystal's structure and ground state.", "The gap of a halide in r²SCAN+rVV10 is typically 25 to 35% too narrow, by our tests."], "values": {"has_imaginary_modes": false, "highest_frequency_cm-1": 1124, "optical_frequencies_at_gamma_cm-1": [19, 19, 37, 93, 93, 97, 97, 131, 131, 132, 132, 141, 149, 184, 202, 760, 770, 1019, 1019, 1019, 1019], "highest_longitudinal_frequency_at_gamma_cm-1": 1124, "frequencies_at_zone_boundary_cm-1": {"A": [13, 13, 13, 13, 26, 26, 95, 95, 95, 95, 132, 132, 132, 132, 145, 145, 201, 201, 770, 770, 1019, 1019, 1019, 1019], "M": [55, 58, 82, 85, 100, 104, 115, 115, 115, 118, 123, 124, 126, 126, 144, 148, 189, 192, 744, 744, 996, 996, 1099, 1103], "L": [56, 56, 83, 83, 102, 102, 114, 114, 118, 118, 123, 123, 126, 126, 146, 146, 190, 190, 744, 744, 996, 996, 1101, 1101]}, "dispersion_cm-1": {"(ζ, 0, 0)": {"ζ = 0": [0, 0, 0, 19, 19, 37, 93, 93, 97, 97, 131, 132, 132, 141, 149, 165, 184, 202, 760, 770, 1019, 1019, 1019, 1124], "ζ = 1/8*": [16, 30, 35, 35, 48, 51, 94, 98, 99, 100, 130, 132, 137, 143, 147, 170, 179, 193, 757, 764, 1016, 1016, 1056, 1120], "ζ = 1/4": [31, 37, 55, 59, 85, 86, 97, 100, 106, 110, 129, 130, 131, 134, 166, 168, 175, 178, 751, 753, 1008, 1008, 1091, 1111], "ζ = 3/8*": [44, 53, 74, 78, 99, 103, 106, 109, 111, 117, 126, 127, 127, 128, 151, 156, 183, 188, 746, 746, 1000, 1000, 1101, 1103], "ζ = 1/2": [55, 58, 82, 85, 100, 104, 115, 115, 115, 118, 123, 124, 126, 126, 144, 148, 189, 192, 744, 744, 996, 996, 1099, 1103]}, "(ζ, ζ, 0)": {"ζ = 0": [0, 0, 0, 19, 19, 37, 93, 93, 97, 97, 131, 132, 132, 141, 149, 165, 184, 202, 760, 770, 1019, 1019, 1019, 1124], "ζ = 1/6*": [38, 39, 66, 69, 91, 94, 98, 100, 108, 114, 127, 128, 134, 136, 161, 168, 170, 179, 749, 751, 1009, 1009, 1092, 1104], "ζ = 1/4": [55, 56, 90, 92, 99, 99, 107, 111, 116, 119, 121, 123, 143, 144, 144, 145, 176, 180, 744, 744, 1005, 1006, 1089, 1090], "ζ = 1/3*": [61, 65, 98, 98, 101, 101, 108, 112, 118, 118, 126, 126, 133, 134, 155, 155, 172, 172, 742, 742, 1005, 1005, 1084, 1085], "ζ = 1/2": [55, 58, 82, 85, 100, 104, 115, 115, 115, 118, 123, 124, 126, 126, 144, 148, 189, 192, 744, 744, 996, 996, 1099, 1103]}, "(0, 0, ζ)": {"ζ = 0": [0, 0, 0, 19, 19, 37, 93, 93, 97, 97, 131, 131, 132, 132, 141, 149, 200, 202, 770, 770, 1019, 1019, 1019, 1019], "ζ = 1/8*": [4, 4, 7, 19, 19, 36, 93, 93, 97, 97, 131, 131, 132, 132, 142, 149, 200, 202, 770, 770, 1019, 1019, 1019, 1019], "ζ = 1/4*": [7, 7, 14, 18, 18, 34, 94, 94, 96, 96, 131, 131, 132, 132, 143, 148, 200, 201, 770, 770, 1019, 1019, 1019, 1019], "ζ = 3/8*": [10, 10, 16, 16, 20, 30, 94, 94, 96, 96, 131, 131, 132, 132, 144, 147, 200, 201, 770, 770, 1019, 1019, 1019, 1019], "ζ = 1/2": [13, 13, 13, 13, 26, 26, 95, 95, 95, 95, 132, 132, 132, 132, 145, 145, 201, 201, 770, 770, 1019, 1019, 1019, 1019]}}, "density_of_states": {"bin_width_cm-1": 100, "percent_of_modes": [27, 48, 0, 0, 0, 0, 0, 8, 0, 1, 13, 2]}, "mean_frequency_cm-1": 322, "mean_frequency_by_element_cm-1": {"La": 126, "H": 947, "Br": 108}, "debye_temperature_of_the_mean_frequency_K": 619, "widest_gap_cm-1": 540, "branch_groups": [{"branches": 18, "range_cm-1": [0, 202], "kinetic_energy_percent": {"Br": 67, "La": 33}}, {"branches": 2, "range_cm-1": [742, 770], "kinetic_energy_percent": {"H": 100}}, {"branches": 4, "range_cm-1": [996, 1124], "kinetic_energy_percent": {"H": 100}}], "zero_point_energy_meV_per_atom": 60.0, "vibrational_free_energy_meV_per_atom": {"50 K": 59, "100 K": 54, "200 K": 34, "298 K": 5, "600 K": -121, "1000 K": -343}, "vibrational_entropy_J_per_K_mol_atoms": {"50 K": 4.9, "100 K": 13.2, "200 K": 24.7, "298 K": 32.2, "600 K": 47.1, "1000 K": 59.1}, "isochoric_heat_capacity_J_per_K_mol_atoms": {"50 K": 8.7, "100 K": 14.8, "200 K": 18.0, "298 K": 19.7, "600 K": 22.7, "1000 K": 24.0}, "isochoric_specific_heat_at_298_K_J_per_g_K": 0.262, "mean_on_site_force_constant_N_per_m": {"La": 163, "H": 55, "Br": 62}, "rms_displacement_along_one_axis_at_298_K_Å": {"La": 0.102, "H": 0.162, "Br": 0.123}, "rms_displacement_along_one_axis_at_0_K_Å": {"La": 0.036, "H": 0.137, "Br": 0.048}, "rms_displacement_by_axis_at_298_K_Å": {"La": {"c": 0.134, "perpendicular to c": 0.082}, "H": {"c": 0.194, "perpendicular to c": 0.144}, "Br": {"c": 0.123, "perpendicular to c": 0.122}}}, "structure": {"cell": {"a": 4.096, "c": 13.96}, "sites": [["La", "2b", 0, 0, 0.25], ["H", "2c", "1/3", "2/3", 0.25], ["Br", "4f", "1/3", "2/3", 0.6103]], "relaxed_in": "r²SCAN+rVV10", "starting_structure": "a calculated one from the Materials Project"}, "ground_state": {"method": "r²SCAN+rVV10", "program": "dft", "energy_above_hull_meV_per_atom": 0, "magnetic_order": "none"}, "notes_on_the_results": {"notes": ["The zone's boundary is listed only where a wave doubles the cell. The softest mode there has 52% of its kinetic energy on Br and 47% on La, and moves the atoms mostly perpendicular to c."]}, "run_times": {"this_property": ["r²SCAN+rVV10 single point, 7 runs (8 atoms, 96 k-points): 8 to 20 s each on 4 vCPUs (AMD EPYC), summing to 1.9 min.", "r²SCAN+rVV10 single point, 24 runs: from 8 s (16 atoms, 48 k-points) to 29 s (32 atoms, 24 k-points) on 16 vCPUs, summing to 6.7 min.", "r²SCAN+rVV10 single point, 2 runs (32 atoms, 24 k-points): 3 s each on one H100 GPU.", "r²SCAN DFPT permittivity and Born charges with their ground state (8 atoms, 72 k-points, further k-points of its own for the field's response): 17 s on 4 vCPUs (Intel Xeon Platinum 8488C).", "phonopy, phonon spectrum and thermal properties from given force constants (8 atoms): 2 s on 4 vCPUs (Intel Xeon).", "phonopy, phonon density of states from given force constants (8 atoms): 2 s on 4 vCPUs (AMD EPYC).", "phonopy, phonon dispersion from given force constants (8 atoms): 1 s on 4 vCPUs (Intel Xeon).", "Together these used 1.9 vCPU-hours and 7 s of an H100."]}}